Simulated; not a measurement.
{"formula": "SrGe3S4", "space_group": "Pm", "property": "second-order optical susceptibility", "method": {"name": "r²SCAN perturbation theory to third order, for the electrons at low frequency with the ions held", "program": "The DFT code, with our own scripts for the figures over directions", "known_error": "In our tests on CdTe, ZnGeP₂, GaAs and ZnO, whose gaps in r²SCAN are under 1.5 eV, the largest entries were 1.2, 1.2, 1.35 and 3.2 times those measured with infrared light (ZnO's by Zu et al., arXiv:2304.14532), and a smaller entry was far rougher."}, "notes": ["The response has local fields but no excitons, and keeps r²SCAN's own gap, which is about 0.9 eV on its k-mesh, though a mesh can miss the band edges.", "d is half of χ⁽²⁾, in Voigt's notation with x along a, y along b and z normal to both. Symmetry, and Kleinman's at low frequency, gives the entries that aren't listed, and all change sign in the inverted crystal.", "A powder's d is Kurtz and Perry's root mean square over orientations, which ignores phase matching. The largest d is a size, without its sign."], "structure": {"cell": {"a": 4.3, "b": 3.817, "c": 10.921, "beta": 91.49}, "sites": [["Sr", "1a", 0, 0, 0], ["Ge", "1a", 0.1774, 0, 0.5161], ["Ge", "1b", 0.5338, 0.5, 0.7159], ["Ge", "1b", 0.7737, 0.5, 0.2359], ["S", "1a", 0.4273, 0, 0.2316], ["S", "1a", 0.9023, 0, 0.7154], ["S", "1b", 0.4946, 0.5, 0.9287], ["S", "1b", 0.8477, 0.5, 0.4481]], "relaxed_in": "r²SCAN", "starting_structure": "a calculated one from the Open Quantum Materials Database"}, "values": {"powder_d_pm_per_V": 14.1, "largest_d_with_pump_and_harmonic_polarised_alike_pm_per_V": 24.1, "light_polarised_for_that_d": "at θ = 6° from z and φ = 180° from x", "d_pm_per_V": {"d33": -23.6, "d12": -11.0, "d32": -8.56, "d31": 4.51, "d13": 3.29, "d11": -1.12}, "refractive_indices_for_light_polarised": {"at θ = 12° from z and φ = 180° from x": 2.895, "at θ = 78° from z and φ = 0° from x": 3.093, "along b": 3.346}, "miller_ratio_pm_per_V": 0.021}, "ground_state": {"method": "r²SCAN", "program": "dft", "energy_above_hull_meV_per_atom": 103, "magnetic_order": "none"}, "notes_on_the_results": {"notes": ["Miller's ratio is the powder's d over the cube of the mean linear susceptibility. The run bounds its own numerical error at 0.18 pm/V in an entry of d.", "The remaining notes are on the crystal's structure and ground state.", "At its size, the gap in r²SCAN is typically 20 to 40% too narrow, by our tests, and can be under half the real one."]}, "run_times": {"this_property": ["r²SCAN DFPT Raman tensors and χ⁽²⁾ with their ground state (8 atoms, 108 k-points, 910-point k-mesh for the density and further k-points of its own for the field's response): 23 min on 16 vCPUs (Intel Xeon)."]}}